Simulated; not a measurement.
{"formula": "Ni5Ga3Si2", "space_group": "Cmcm", "property": "relaxed structure and formation energy", "method": {"name": "r²SCAN", "program": "dft", "known_error": "On alloys and other crystals with few anions or none in our tests, it missed measured formation enthalpies by 0.05 eV per atom and volumes by 1.5% on average. Its competing phases and elements may have used any of our builds. Put on one zero, their energies agreed within 0.13 meV per atom in nine of ten, but about one magnetic run in fifty ended in another state."}, "notes": ["A learned potential took the relaxation's first steps, and DFT finished it. No distortion of lower symmetry was looked for, except any that an order of spins or orbitals brings, so the crystal may be unstable against one.", "The hull is built from a list of measured and predicted phases of these elements, in the same method. Most of those were relaxed by a learned potential and then loosely by DFT, which in a few left the potential's cell as it was.", "In our tests the cohesive energies of 22 transition metals missed by 0.4 eV per atom on average, and a compound carries its elements' errors in proportion.", "The states at the Fermi level are averaged over about 0.1 eV.", "A label such as Ni1 counts that element's sites, in the structure's order.", "The formation energy is relative to ferromagnetic fcc Ni, α-Ga and diamond Si.", "Our list of phases has no other structure of this formula, so none was compared."], "values": {"formation_energy_eV_per_atom": -0.438, "energy_above_hull_meV_per_atom": 29, "cohesive_energy_eV_per_atom": 4.55, "band_gap_eV": 0.0, "states_at_fermi_level_per_eV_per_atom": 0.34, "unenhanced_sommerfeld_coefficient_mJ_per_K2_per_mol_of_atoms": 0.81, "density_g_per_cm3": 7.57, "volume_Å3_per_atom": 12.26, "magnetic_order": "none", "dimensions_of_bonding": 3, "is_polar": false, "nearest_neighbours_Å": {"Ni–Si": 2.35, "Ni–Ga": 2.39}, "neighbours": {"Ni1": "4 Si (2 at 2.39 and 2 at 2.43 Å), 4 Ni (2 at 2.47 and 2 at 2.48 Å) and 2 Ga at 2.50 Å", "Ni2": "3 Si (2 at 2.35 and 1 at 2.64 Å), 4 Ga (1 at 2.39, 1 at 2.40 and 2 at 2.56 Å) and 4 Ni (1 at 2.47 and 3 at 2.51 Å)", "Ni3": "3 Si (2 at 2.36 and 1 at 2.58 Å), 4 Ga (2 at 2.42, 1 at 2.47 and 1 at 2.56 Å) and 4 Ni (1 at 2.48, 1 at 2.50 and 2 at 2.51 Å)", "Ga1": "6 Ni (2 at 2.40 and 4 at 2.42 Å), 4 Ga at 2.76 Å and 2 Si at 2.77 Å", "Ga2": "6 Ni at 2.39 to 2.56 Å, 4 Ga (2 at 2.74 and 2 at 2.76 Å) and 1 Si at 3.02 Å", "Si1": "8 Ni (4 at 2.35, 2 at 2.43 and 2 at 2.58 Å), 1 Si at 3.00 Å and 2 Ga at 3.02 Å", "Si2": "8 Ni (4 at 2.36, 2 at 2.39 and 2 at 2.64 Å) and 2 Ga at 2.77 Å"}, "lowest_mixture_of_other_formulas": [{"formula": "Ni6Ga8Si", "space_group": "R-3", "share_of_atoms": 0.562, "formation_energy_eV_per_atom": -0.429, "structure_is_by_analogy": true}, {"formula": "Ni2Si", "space_group": "Pnma", "share_of_atoms": 0.338, "formation_energy_eV_per_atom": -0.529, "structure_is_from": "the Materials Project"}, {"formula": "NiSi", "space_group": "Pnma", "share_of_atoms": 0.1, "formation_energy_eV_per_atom": -0.475, "structure_is_from": "the Materials Project"}], "energy_above_that_mixture_meV_per_atom": 29}, "structure": {"cell": {"a": 3.778, "b": 11.843, "c": 10.961}, "sites": [["Ni", "4c", 0, 0.339, 0.25], ["Ni", "8f", 0, 0.159, 0.1357], ["Ni", "8f", 0, 0.4802, 0.636], ["Ga", "4a", 0, 0, 0], ["Ga", "8f", 0, 0.3311, 0.0218], ["Si", "4c", 0, 0.7099, 0.25], ["Si", "4c", 0, 0.9631, 0.25]], "relaxed_in": "r²SCAN", "before_relaxation": {"source": "a calculated one from the Open Quantum Materials Database", "space_group": "Cmcm", "cell": {"a": 3.819, "b": 12.009, "c": 11.094}, "sites": [["Ni", "4c", 0, 0.3396, 0.25], ["Ni", "8f", 0, 0.1592, 0.1357], ["Ni", "8f", 0, 0.4794, 0.6363], ["Ga", "4a", 0, 0, 0], ["Ga", "8f", 0, 0.3311, 0.0228], ["Si", "4c", 0, 0.7105, 0.25], ["Si", "4c", 0, 0.9631, 0.25]]}}, "notes_on_the_results": {"notes": ["The relaxed crystal is itself among the listed phases, one built by analogy with a form of Ni₅Ga₃Ge₂.", "No lower state came from starting with parallel spins."]}, "run_times": {"relaxation_and_ground_state": ["The learned potential PET-OMat, first guess at the structure, which DFT may not use (20 atoms): 9 s on 4 vCPUs (AMD EPYC).", "r²SCAN single point, 2 runs (20 atoms): 38 s (180 k-points, light settings) and 52 s (48 k-points, spin-polarised) on 4 vCPUs (Intel Xeon).", "r²SCAN single point, 3 runs (20 atoms): from 21 s to 34 s (both of those: 180 k-points, spin-polarised, light settings) on 16 vCPUs (Intel Xeon), summing to 81 s.", "r²SCAN relaxation (20 atoms, 180 k-points, 5 steps): 34 s on 16 vCPUs (Intel Xeon).", "r²SCAN single point with band energies (20 atoms, 192 k-points, bands at 181 k-points): 56 s on 16 vCPUs (Intel Xeon).", "Together these used 52 vCPU-minutes."]}}